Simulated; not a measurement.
{"formula": "Ti4N", "space_group": "Pm-3m", "property": "electric field gradients and quadrupole couplings", "method": {"name": "r²SCAN", "program": "dft", "known_error": "In our tests on 74 crystals, none a known magnet or with a U, 83 quadrupole couplings lay typically 10% from the measured ones, but small ones can be far off, and in four salts with nearly degenerate d orbitals Fe's Mössbauer splittings were mostly 1.6 to 3 times too large."}, "notes": ["The gradients are for atoms at rest. Vzz is the tensor's principal value of largest size. A coupling is the size of eQVzz/h, for the isotope's tabulated quadrupole moment Q (Stone, IAEA, INDC(NDS)-0833, 2021). A site's number counts its element's sites in the structure's order.", "The gradients are those of the magnetic state, whose order, uneven filling of the orbitals or slight distortion can give a site a gradient or an asymmetry that the structure's symmetry forbids. Where it makes a site's atoms differ, the largest is given. An NQR line leaves out the hyperfine field of that order, which would split it."], "caution": "The crystal's structure or ground state is in some doubt; see the notes after the results.", "structure": {"cell": {"a": 4.156}, "sites": [["Ti", "1a", 0, 0, 0], ["Ti", "3c", 0, 0.5, 0.5], ["N", "1b", 0.5, 0.5, 0.5]], "relaxed_in": "r²SCAN", "starting_structure": "a calculated one from the Alexandria database"}, "values": {"sites": {"Ti1": {"Vzz_1e21_V_per_m2": 0.0}, "Ti2": {"Vzz_1e21_V_per_m2": -7.32, "asymmetry": 0.0, "Vzz_axis": "along ⟨100⟩ (towards a neighbouring N)", "isotope": "49Ti", "quadrupole_coupling_size_MHz": 43.7, "highest_NQR_line_MHz": 9.37}, "N": {"Vzz_1e21_V_per_m2": 0.0}}}, "ground_state": {"method": "r²SCAN", "program": "dft", "energy_above_hull_meV_per_atom": 58, "magnetic_order": "antiferromagnetic"}, "notes_on_the_results": {"notes": ["The remaining notes are on the crystal's structure and ground state.", "Another structure of this formula, one from Alexandria in space group P2/m, lies 30 meV per atom below the crystal.", "DFT often gives a metal weak moments that the real one lacks, so this one's may not be real."]}, "run_times": {"this_property": ["r²SCAN single point with electric field gradients, 2 runs (10 atoms, spin-polarised): 15 s (11×11×11 k-mesh) and 20 s (14×14×14 k-mesh) on 16 vCPUs (AMD EPYC)."]}}